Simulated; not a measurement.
{"material": "amorphous SiO₂/largely crystalline HfO₂ with an oxide layer of 50% Mg and 50% Tm, at 3.6×10¹⁴ cations/cm²", "family": "thinner and thicker dipole layers between amorphous silica and largely crystalline hafnia", "design": {"dopant": "Mg", "codopant": "Tm", "share": 50, "cations": 4}, "added_cations_1e14_per_cm2": {"Mg": 1.81, "Tm": 1.81}, "method": "Learned potentials made this structure. NEP89 quenched the two films, and PET-MAD relaxed them, and then, with every mass set to 25 u, melted the middle of the stack at 5000 K, held it at 3200 K for 4.5 ps, cooled it to 1400 K in 9 ps and then to 100 K, and relaxed it. r²SCAN in our DFT code at 500 eV (PAW, Γ point, dipole correction) then relaxed it for up to 12 steps, towards 0.12 eV/Å. Atoms tagged 0 stayed where the potentials put them, and those tagged 2 moved as one body. The undoped stacks' and crystalline oxides' values were calculated beforehand in our DFT code, with the same PAW files. A threshold shift is the vacuum step of a blank, which is the same stack with a layer of HfO₂, less this stack's. The learned potential is poor for open 4f shells, so it melted Lu in place of Tm, and only the DFT relaxation tells the two apart. There Tm is trivalent, with its 4f electrons held in the core, so their levels are left out of the gap. The blank's layer has as many cations as this one. What HSE06 adds to the blank is taken from a blank with eight. No cell was tested for whether bonds still join the silica to the hafnia.", "check_against_measurements": "At this dose the method failed its check. With La, Al and Y, mean shifts from the blank were 0.165 V off, where predicting no shift gives 0.166, though the three came out in the measured order. From the stack with no layer, which wasn't the check's zero, they were 0.05 V off. The measured values were interpolated or scaled from other doses, and the other elements and quantities are unchecked at this one. Measured with Mg alone, in other stacks: −0.2 V (Ritzenthaler et al., ICICDT 2015) and −0.5 V (Sato et al., VLSI Symposium 2008), both at unknown doses. No measured shift was compared for Tm.", "limits": "There is no silicon channel, gate metal or fixed charge, and the layer was put at the interface by hand. The potentials have no explicit long-range electrostatics. PET-MAD's energies favour large dipoles more than r²SCAN's do, so it probably exaggerates differences between layers. The slab's free faces can set its gap. The melt's height is fixed by an assumed volume for each oxide, which the added thickness mostly repeats.", "note": "This is one small glass. Its step scatters from glass to glass by 0.6 to 1.2 V, depending on the layer, so only the mean of many is a prediction. A state's shares are as our DFT code divides it among the atoms, and another division would give other shares.", "caution": "Some of these results are doubtful; see the notes after them.", "zero_of_the_shifts": "The blank only adds HfO₂ to HfO₂, which should shift nothing, yet its vacuum step lies 0.21 ± 0.05 V from that of the stack with no layer, for an unknown cause. So the zero of these shifts is unsure by about that much, and those from the blank were mostly more negative than the measured ones.", "threshold_shift_of_all_cells_V": {"mean": -0.26, "standard_error": 0.084, "cells": 127, "mean_from_the_stack_with_no_layer": -0.047}, "r2SCAN": {"vacuum_step_hafnia_less_silica_eV": -2.038, "slab_gap_eV": 4.301, "highest_filled_state_shares": {"Si": 0.02, "O": 0.95, "Hf": 0.01, "Mg": 0.0, "Tm": 0.01}, "lowest_empty_state_shares": {"Si": 0.0, "O": 0.4, "Hf": 0.6, "Mg": 0.0, "Tm": 0.0}, "threshold_shift_V": 1.027, "largest_force_left_eV_per_angstrom": 0.084, "dopants": {"Mg": {"effective_coordination_number": 3.83, "oxygen_bond_angstrom": 2.014, "share_of_its_oxygens_on_Si": 0.0, "share_of_its_oxygens_on_Hf": 1.0}, "Tm": {"effective_coordination_number": 5.92, "oxygen_bond_angstrom": 2.238, "share_of_its_oxygens_on_Si": 0.36, "share_of_its_oxygens_on_Hf": 0.73}}, "Si_O_Si_bridges": 44, "oxygens_on_one_Si": 8, "O_O_bonds": 0}, "structure_from_the_learned_potentials": {"cell_angstrom": [10.5, 10.5, 27.0], "elements": "Si O Si Si Si O O O O Si O O Si O O O O O Si O O Si O O Si Si O Si O Si O O O O Si O O Si O Si O O O Si Si O Si Si Si O Si O O O Si O O O O O O O O Si O O O O O Si O O Hf O Hf O O O O O O Hf O O O Hf Hf O Hf O O Hf Hf Hf O O Hf O Hf O O Hf Hf Hf O Hf O O O Hf O O Hf Hf Hf O O O O O O Hf O O Hf O O O O O O O O O O Hf O O Hf Hf O O O O Mg Tm O O O O Mg O Tm", "tags": "000010011100010000011100110110011101101110000110110000111001101111001000221212122212212122222111211121122122221122122121122111222221111112111111111111111", "positions_angstrom": [[8.664, 9.329, 6.053], [10.185, 8.838, 5.992], [7.684, 6.596, 5.906], [7.259, 2.282, 8.332], [7.675, 8.527, 11.443], [2.057, 10.131, 5.974], [5.978, 1.662, 7.539], [0.314, 5.872, 12.184], [4.092, 6.639, 12.299], [2.722, 2.346, 8.957], [9.453, 3.037, 5.06], [3.985, 9.291, 7.45], [4.941, 5.082, 6.08], [9.92, 9.913, 9.419], [10.035, 4.465, 7.309], [1.264, 8.725, 8.038], [8.048, 9.364, 7.574], [1.68, 3.224, 8.106], [7.469, 8.053, 8.373], [5.419, 0.646, 12.259], [3.69, 7.489, 9.638], [2.037, 9.593, 12.309], [6.226, 5.941, 5.563], [8.746, 0.332, 5.443], [5.198, 4.325, 9.009], [3.831, 6.293, 10.773], [8.416, 2.32, 7.217], [9.014, 0.449, 10.302], [4.108, 3.142, 9.172], [5.539, 1.998, 5.993], [4.389, 0.881, 5.722], [7.902, 8.224, 14.741], [0.202, 7.294, 9.928], [7.875, 1.293, 9.495], [3.386, 0.126, 6.764], [2.06, 2.022, 10.41], [0.244, 4.771, 9.701], [2.026, 5.938, 5.927], [8.297, 10.025, 11.453], [5.016, 9.815, 11.447], [6.704, 3.674, 8.96], [6.88, 1.986, 5.07], [7.811, 8.13, 5.305], [4.512, 8.522, 8.751], [0.859, 4.606, 8.223], [10.023, 1.486, 11.004], [0.98, 1.833, 11.627], [1.22, 8.806, 6.417], [0.777, 5.958, 10.668], [5.029, 5.306, 10.273], [9.922, 4.499, 5.68], [8.8, 5.603, 5.284], [1.813, 5.718, 7.528], [5.887, 7.891, 8.232], [8.095, 6.838, 13.858], [0.733, 3.065, 12.646], [8.354, 7.398, 12.355], [4.932, 5.23, 7.683], [3.539, 5.602, 5.461], [1.493, 9.228, 10.82], [1.565, 0.626, 12.55], [0.9, 5.006, 5.164], [4.94, 9.743, 9.839], [0.609, 8.804, 9.529], [7.811, 8.006, 9.927], [9.181, 5.749, 14.362], [4.967, 3.49, 5.769], [1.839, 7.519, 5.674], [3.63, 9.38, 12.133], [8.409, 1.913, 5.646], [7.998, 6.759, 7.521], [3.024, 1.074, 8.007], [6.265, 5.368, 20.414], [7.377, 3.618, 20.124], [4.813, 0.029, 17.871], [10.098, 0.115, 19.926], [1.701, 8.779, 13.674], [7.707, 1.868, 21.938], [5.484, 3.726, 16.125], [4.898, 1.865, 21.89], [10.097, 3.61, 19.922], [3.601, 0.115, 21.513], [3.567, 8.987, 17.458], [2.129, 0.114, 20.121], [7.378, 0.12, 20.125], [2.337, 8.768, 15.58], [1.013, 1.865, 20.403], [5.857, 5.373, 18.224], [1.015, 8.865, 20.406], [2.456, 8.866, 21.936], [2.456, 1.868, 21.929], [8.853, 3.615, 21.511], [1.015, 5.364, 20.404], [10.037, 3.47, 17.609], [1.366, 10.492, 16.228], [3.682, 1.745, 14.699], [6.266, 8.869, 20.412], [3.306, 5.525, 17.997], [10.11, 7.319, 17.788], [9.088, 1.477, 17.025], [4.849, 0.118, 19.93], [4.543, 7.139, 17.781], [0.388, 4.67, 13.728], [8.852, 0.117, 21.513], [7.709, 5.366, 21.94], [1.953, 5.456, 16.41], [10.15, 1.866, 21.883], [4.899, 5.366, 21.889], [2.127, 7.115, 20.122], [6.262, 1.868, 20.414], [4.236, 9.361, 14.776], [6.646, 6.08, 14.077], [3.601, 7.114, 21.514], [3.599, 3.615, 21.513], [10.492, 0.114, 17.725], [10.096, 7.114, 19.922], [4.899, 8.865, 21.886], [5.82, 7.264, 16.243], [2.456, 5.365, 21.935], [0.879, 7.292, 16.207], [6.113, 1.916, 18.257], [8.855, 7.115, 21.514], [7.709, 8.871, 21.94], [0.838, 1.958, 18.21], [4.426, 3.657, 17.851], [2.247, 4.952, 14.383], [4.848, 7.115, 19.93], [10.151, 5.363, 21.879], [4.848, 3.615, 19.931], [2.128, 3.617, 20.118], [10.151, 8.86, 21.882], [6.733, 1.834, 14.65], [0.853, 8.856, 18.379], [6.066, 8.78, 18.336], [6.241, 0.002, 16.347], [5.195, 0.637, 14.245], [0.49, 5.366, 18.122], [7.377, 7.119, 20.13], [7.195, 2.053, 16.534], [7.33, 8.636, 16.597], [2.368, 5.64, 10.604], [8.297, 6.817, 17.185], [2.85, 3.613, 16.528], [8.158, 3.808, 17.036], [2.362, 1.712, 16.323], [4.888, 7.387, 14.025], [3.672, 1.615, 17.76], [9.068, 9.21, 17.39], [0.308, 4.032, 15.876], [6.113, 8.657, 11.977], [3.803, 3.663, 14.792], [3.387, 6.91, 15.767], [6.971, 5.382, 16.254]]}, "structure_after_r2SCAN": {"cell_angstrom": [10.5, 10.5, 27.0], "elements": "Si O Si Si Si O O O O Si O O Si O O O O O Si O O Si O O Si Si O Si O Si O O O O Si O O Si O Si O O O Si Si O Si Si Si O Si O O O Si O O O O O O O O Si O O O O O Si O O Hf O Hf O O O O O O Hf O O O Hf Hf O Hf O O Hf Hf Hf O O Hf O Hf O O Hf Hf Hf O Hf O O O Hf O O Hf Hf Hf O O O O O O Hf O O Hf O O O O O O O O O O Hf O O Hf Hf O O O O Mg Tm O O O O Mg O Tm", "tags": "000010011100010000011100110110011101101110000110110000111001101111001000221212122212212122222111211121122122221122122121122111222221111112111111111111111", "positions_angstrom": [[8.664, 9.329, 6.053], [10.185, 8.838, 5.992], [7.684, 6.596, 5.906], [7.259, 2.282, 8.332], [7.772, 8.663, 11.399], [2.057, 10.131, 5.974], [5.978, 1.662, 7.539], [0.197, 5.953, 12.129], [4.202, 6.668, 12.301], [2.746, 2.362, 8.936], [9.453, 3.037, 5.06], [3.985, 9.291, 7.45], [4.941, 5.082, 6.08], [9.985, 10.022, 9.407], [10.035, 4.465, 7.309], [1.264, 8.725, 8.038], [8.048, 9.364, 7.574], [1.68, 3.224, 8.106], [7.469, 8.053, 8.373], [5.492, 0.818, 12.064], [3.701, 7.511, 9.663], [2.144, 9.694, 12.235], [6.226, 5.941, 5.563], [8.746, 0.332, 5.443], [5.208, 4.331, 9.002], [3.848, 6.317, 10.795], [8.416, 2.32, 7.217], [9.096, 0.566, 10.294], [4.136, 3.138, 9.14], [5.539, 1.998, 5.993], [4.389, 0.881, 5.722], [8.091, 8.489, 14.556], [0.207, 7.391, 9.945], [7.91, 1.347, 9.508], [3.386, 0.126, 6.764], [2.126, 2.091, 10.409], [0.269, 4.836, 9.694], [2.026, 5.938, 5.927], [8.393, 10.147, 11.449], [5.101, 9.933, 11.36], [6.711, 3.683, 8.951], [6.88, 1.986, 5.07], [7.811, 8.13, 5.305], [4.512, 8.522, 8.751], [0.859, 4.606, 8.223], [10.096, 1.606, 11.004], [1.058, 1.937, 11.629], [1.22, 8.806, 6.417], [0.762, 6.04, 10.654], [5.006, 5.295, 10.275], [9.922, 4.499, 5.68], [8.8, 5.603, 5.284], [1.813, 5.718, 7.528], [5.887, 7.891, 8.232], [8.226, 7.062, 13.732], [0.851, 3.172, 12.654], [8.54, 7.544, 12.233], [4.932, 5.23, 7.683], [3.539, 5.602, 5.461], [1.596, 9.325, 10.756], [1.667, 0.716, 12.517], [0.9, 5.006, 5.164], [4.989, 9.775, 9.774], [0.641, 8.882, 9.521], [7.834, 8.099, 9.908], [9.201, 5.934, 14.379], [4.967, 3.49, 5.769], [1.839, 7.519, 5.674], [3.746, 9.436, 12.075], [8.409, 1.913, 5.646], [7.998, 6.759, 7.521], [3.024, 1.074, 8.007], [6.446, 5.763, 20.172], [7.558, 4.013, 19.881], [4.977, 0.394, 17.624], [10.279, 0.511, 19.684], [1.816, 8.882, 13.59], [7.888, 2.264, 21.695], [5.722, 4.086, 15.886], [5.079, 2.261, 21.647], [10.278, 4.006, 19.679], [3.782, 0.511, 21.27], [3.732, 9.332, 17.32], [2.309, 0.51, 19.878], [7.559, 0.516, 19.882], [2.477, 9.117, 15.472], [1.194, 2.26, 20.16], [6.041, 5.756, 17.991], [1.196, 9.261, 20.163], [2.637, 9.262, 21.693], [2.637, 2.263, 21.686], [9.034, 4.011, 21.268], [1.196, 5.76, 20.162], [10.166, 3.818, 17.464], [1.56, 10.902, 15.986], [3.889, 2.2, 14.39], [6.447, 9.265, 20.17], [3.483, 5.868, 17.806], [10.265, 7.714, 17.566], [9.261, 1.866, 16.808], [5.03, 0.514, 19.687], [4.718, 7.488, 17.558], [0.455, 4.814, 13.676], [9.033, 0.513, 21.27], [7.89, 5.762, 21.697], [2.112, 5.808, 16.234], [10.331, 2.262, 21.64], [5.08, 5.762, 21.646], [2.308, 7.511, 19.879], [6.443, 2.264, 20.171], [4.322, 9.795, 14.658], [6.732, 6.4, 13.892], [3.782, 7.51, 21.271], [3.78, 4.011, 21.27], [10.68, 0.511, 17.468], [10.276, 7.51, 19.68], [5.08, 9.26, 21.643], [5.985, 7.659, 16.015], [2.637, 5.761, 21.692], [1.032, 7.625, 16.015], [6.293, 2.285, 18.015], [9.036, 7.511, 21.271], [7.89, 9.267, 21.697], [1.016, 2.335, 18.007], [4.639, 4.022, 17.593], [2.294, 5.31, 14.188], [5.029, 7.511, 19.687], [10.332, 5.759, 21.636], [5.029, 4.011, 19.688], [2.309, 4.013, 19.875], [10.332, 9.256, 21.639], [6.934, 2.192, 14.385], [1.034, 9.252, 18.128], [6.264, 9.187, 18.1], [6.398, 0.383, 16.084], [5.358, 1.018, 14.049], [0.661, 5.743, 17.913], [7.558, 7.514, 19.887], [7.37, 2.434, 16.275], [7.508, 9.021, 16.377], [2.354, 5.723, 10.702], [8.424, 7.235, 17.06], [3.104, 4.014, 16.244], [8.321, 4.17, 16.853], [2.557, 2.132, 15.99], [5.005, 7.768, 13.848], [3.856, 1.98, 17.451], [9.277, 9.603, 17.092], [0.504, 4.291, 15.755], [6.212, 8.809, 11.96], [4.008, 4.128, 14.474], [3.554, 7.26, 15.612], [7.19, 5.764, 16.038]]}, "notes_on_the_results": {"known_limit": "Where our DFT code holds a lanthanide's 4f shell in the core, it uses pslibrary's PAW files with an added f projector. That projector was set by agreement with VASP, so a repeat in VASP isn't wholly independent. "}, "run_times": ["melt and quench of 2 cells with the learned potential PET-MAD, 64 runs (153 atoms): 1,889 to 3,567 s each on 4 vCPUs (AMD EPYC, Intel Xeon).", "r²SCAN relaxation in our DFT code, 128 runs (153 atoms): 100 to 646 s each on 16 vCPUs (AMD EPYC, Intel Xeon).", "HSE06 single point in our DFT code, 4 runs (153 atoms): 414 to 759 s each on 16 vCPUs (AMD EPYC)."]}